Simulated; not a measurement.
{"series": "N at the O vacancy of amorphous InGa₃Zn₂O₈ in a stack of amorphous HfO₂ on amorphous InGa₃Zn₂O₈, by its depth at interface 1, amorphous InGa₃Zn₂O₈ under amorphous HfO₂", "what_changes": "its depth, and with it the local bonds and strain, which differ from site to site", "about": "These values are gathered from the members' own records, and the series may have further members that aren't given here. A pair of members is compared in the methods that have both. The methods disagree on it if two put it in opposite orders, each by more than any stated margin, and it's otherwise too close to tell if one is within that margin. Signs are counted likewise. A percentage is null where the mean size is within the margin. Agreement between methods doesn't show that they're right.", "quantities": [{"quantity": "the binding energy against the free atoms or radicals, in eV, with the Fermi level at mid-gap in amorphous InGa₃Zn₂O₈"}, {"quantity": "the energy that passivation takes up, in eV, with atoms exchanged with their elements and the Fermi level at mid-gap in amorphous InGa₃Zn₂O₈"}, {"quantity": "the level +5/+4 with the passivant, in eV over the valence edge of amorphous InGa₃Zn₂O₈", "methods_and_checks": ["Plane-wave PAW DFT, with waves that fade out about a cutoff of 510 eV and end at 561, the one k-point (¼, ¼, ¼) and 0.01 eV of Gaussian smearing. The meta-GGA r²SCAN and the screened hybrid HSE06 each relaxed all the atoms, at a fixed lattice. The learned potential PET-MAD proposed the forms. Each defect is in its lowest held charge, and a group such as OH is whole unless a note says otherwise. A layer's band edges are calculated apart, in the same functional on a k-mesh, and lined up by the potential at its inner atoms. They are the bulk material's, and lack a thin layer's confinement, though a monolayer's are those of the lone sheet. A crystal's have r²SCAN's shift from spin–orbit coupling, which nothing else has, and a glass's lie in the tails of its bands. Against 10 measured activation energies of H₂'s reaction with dangling bonds and of the H's loss, with zero-point terms, HSE06 was 0.35 eV off on average (16% of their size). That missed our marks, but beat predicting no change between like cases. The others' mean misses were: HISS 0.36 eV (17%), r²SCAN 0.39 eV (18%). At the Si and Ge of a channel, its barriers counted from H₂ in the gas were on average 0.33 eV too low (21%), and its energies to free an H atom 0.48 eV too high (18%). Some of the measured barriers count from H₂ dissolved in the oxide, which could move that first error by 0.1 eV (6%) either way. Those are all in Si, SiGe, SiC or SiO₂, and no other material's, passivant's or step's energy was checked. r²SCAN's anharmonic X–H stretches were on average 2.6% from 12 measured ones, some of them on free surfaces. That failed our check, as it did no better between like cases than predicting no change. Against 10 measured levels of dangling bonds at Si and SiC under SiO₂, HSE06 was 0.58 eV off on average (28% of the gap). That failed our check, as it did no better between like cases than predicting no change. On Si its +1/0 levels were on average 0.31 eV too low (28%), and its 0/−1 levels 0.13 eV too high (12%). On SiC those of a C adatom over a second-layer C, which may not be the measured centre, were 2.01 eV too high (62%). Against 46 measured levels of main-group defects in bulk crystals, placed in the middle of such stacks' channels, HSE06 gave a value for 43, and was 0.13 eV off on average (7% of the gap). That missed our marks, but beat predicting no change between like cases. Against 24 measured levels of transition metals placed likewise, HSE06 was 0.18 eV off on average (13% of the gap). That passed our check. Against 9 measured levels in insulators, which are less surely assigned, HSE06 gave a value for 7, and was 0.54 eV off on average (8% of the insulator's calculated gap), mostly too low. That missed our marks, but beat predicting no change between like cases. Against 36 measured valence offsets at insulators, HSE06 was 0.73 eV off on average (36% of their size), mostly too low. That missed our marks, but beat predicting no change between like cases. HSE06's isotropic hyperfine couplings were a median of 22% from 9 measured ones. That missed our marks, but beat predicting no change between like cases."], "members": [{"member": "at a depth of 0.7 Å (O257, which was bonded to one Ga, one Hf and one Zn)", "note": "Bare: In r²SCAN charge +2 lies 0.51 eV lower, by its relaxation alone, once the defect has moved to a site nearby, which isn't counted here. Bare: In HSE06 these atoms have left their sites in the clean stack, by up to 1.5 Å: in charge +1, Zn51. The energies and levels of such a charge include that rearrangement. With the passivant: In HSE06 these atoms have left their sites in the clean stack, by up to 2.5 Å: in charge +5, Zn42, O88, O139 and O210; in charge +4 and +3, O88, O117 and O139; in charge +2 and +1, O88 and O117. The energies and levels of such a charge include that rearrangement. With the passivant: In charge +5 the atoms ended in different forms in HSE06 and r²SCAN, so part of their difference is one of structure. With the passivant: In HSE06's charge +5, +4, +3, +2 and +1 the stack has rebonded well beyond the defect, and an atom over 5 Å away has moved by over 1 Å. Its energy and levels include that rearrangement. With the passivant: In HSE06 the far atoms' potential fits the model of charge +5 poorly, so its correction is less sure.", "HSE06": 1.93, "HISS": 2.36, "TASK": 1.36, "r²SCAN": 0.68}, {"member": "at a depth of 1.4 Å (O213, which was bonded to two Ga and one Hf)", "note": "In HSE06's charge +5 the passivant has left the vacancy's neighbours, and bonds only to O114 and O229. That charge's energies and levels are those of the open vacancy with the passivant beside it. In HSE06's charge +4 the passivant has left the vacancy's neighbours, and bonds only to O114. The vacancy has itself moved or spread, so that charge's energies and levels include a rearrangement, which the bare defect's may lack. In HSE06's charge +3 the passivated vacancy has moved or spread, by the test that the bare one has. Such a charge's energies and levels include that rearrangement. Bare: In HSE06 these atoms have left their sites in the clean stack, by up to 1.8 Å: in charge +2 and +1, Zn51 and O114; in charge 0, Ga33, Zn51 and O114. The energies and levels of such a charge include that rearrangement. With the passivant: In r²SCAN charge +3 lies 0.17 eV lower, by its relaxation alone, once the defect has moved to a site nearby, which isn't counted here. With the passivant: In HSE06 these atoms have left their sites in the clean stack, by up to 3.3 Å: in charge +5, Zn42, Zn51, O114, Hf161 and O257; in charge +4, Zn42, O114 and Hf161; in charge +3 and +2, Zn42, Zn51, Zn60, O114, Hf161 and O257; in charge +1, Zn51 and O114. The energies and levels of such a charge include that rearrangement. With the passivant: In HSE06's charge +5, +4, +3 and +2 the stack has rebonded well beyond the defect, and an atom over 5 Å away has moved by over 1 Å. Its energy and levels include that rearrangement. "}, {"member": "at a depth of 2.5 Å (O227, which was bonded to two Ga and one In)", "note": "Bare: In HSE06's charge +2 the stack has rebonded well beyond the defect, and an atom over 5 Å away has moved by over 1 Å. Its energy and levels include that rearrangement. With the passivant: In HSE06 these atoms have left their sites in the clean stack, by up to 2.4 Å: in charge +5, +4 and +3, N261 and Zn42; in charge +2, Zn42; in charge +1, 0 and −1, Zn51. The energies and levels of such a charge include that rearrangement. With the passivant: In HSE06's charge +5, +4, +3 and +2 the stack has rebonded well beyond the defect, and an atom over 5 Å away has moved by over 1 Å. Its energy and levels include that rearrangement. ", "HSE06": 1.0}, {"member": "at a depth of 6.3 Å (O65, which was bonded to two Ga and one In)", "note": "Bare: In r²SCAN charge +2 lies 2.40 eV lower, by its relaxation alone, once the defect has moved to a site nearby, which isn't counted here. Bare: In charge +1 the atoms ended in different forms in HSE06 and r²SCAN, so part of their difference is one of structure. With the passivant: In HSE06 these atoms have left their sites in the clean stack, by up to 2.4 Å: in charge +5, O218 and O250; in charge +4, Zn42, O218 and O250; in charge +3, Zn42 and O250. The energies and levels of such a charge include that rearrangement. With the passivant: In HSE06's charge +5, +4 and +3 the stack has rebonded well beyond the defect, and an atom over 5 Å away has moved by over 1 Å. Its energy and levels include that rearrangement. "}]}, {"quantity": "the level +4/+3 with the passivant, in eV over the valence edge of amorphous InGa₃Zn₂O₈", "methods_and_checks": ["Plane-wave PAW DFT, with waves that fade out about a cutoff of 510 eV and end at 561, the one k-point (¼, ¼, ¼) and 0.01 eV of Gaussian smearing. The meta-GGA r²SCAN and the screened hybrid HSE06 each relaxed all the atoms, at a fixed lattice. The learned potential PET-MAD proposed the forms. Each defect is in its lowest held charge, and a group such as OH is whole unless a note says otherwise. A layer's band edges are calculated apart, in the same functional on a k-mesh, and lined up by the potential at its inner atoms. They are the bulk material's, and lack a thin layer's confinement, though a monolayer's are those of the lone sheet. A crystal's have r²SCAN's shift from spin–orbit coupling, which nothing else has, and a glass's lie in the tails of its bands. Against 10 measured activation energies of H₂'s reaction with dangling bonds and of the H's loss, with zero-point terms, HSE06 was 0.35 eV off on average (16% of their size). That missed our marks, but beat predicting no change between like cases. The others' mean misses were: HISS 0.36 eV (17%), r²SCAN 0.39 eV (18%). At the Si and Ge of a channel, its barriers counted from H₂ in the gas were on average 0.33 eV too low (21%), and its energies to free an H atom 0.48 eV too high (18%). Some of the measured barriers count from H₂ dissolved in the oxide, which could move that first error by 0.1 eV (6%) either way. Those are all in Si, SiGe, SiC or SiO₂, and no other material's, passivant's or step's energy was checked. r²SCAN's anharmonic X–H stretches were on average 2.6% from 12 measured ones, some of them on free surfaces. That failed our check, as it did no better between like cases than predicting no change. Against 10 measured levels of dangling bonds at Si and SiC under SiO₂, HSE06 was 0.58 eV off on average (28% of the gap). That failed our check, as it did no better between like cases than predicting no change. On Si its +1/0 levels were on average 0.31 eV too low (28%), and its 0/−1 levels 0.13 eV too high (12%). On SiC those of a C adatom over a second-layer C, which may not be the measured centre, were 2.01 eV too high (62%). Against 46 measured levels of main-group defects in bulk crystals, placed in the middle of such stacks' channels, HSE06 gave a value for 43, and was 0.13 eV off on average (7% of the gap). That missed our marks, but beat predicting no change between like cases. Against 24 measured levels of transition metals placed likewise, HSE06 was 0.18 eV off on average (13% of the gap). That passed our check. Against 9 measured levels in insulators, which are less surely assigned, HSE06 gave a value for 7, and was 0.54 eV off on average (8% of the insulator's calculated gap), mostly too low. That missed our marks, but beat predicting no change between like cases. Against 36 measured valence offsets at insulators, HSE06 was 0.73 eV off on average (36% of their size), mostly too low. That missed our marks, but beat predicting no change between like cases. HSE06's isotropic hyperfine couplings were a median of 22% from 9 measured ones. That missed our marks, but beat predicting no change between like cases."], "members": [{"member": "at a depth of 0.7 Å (O257, which was bonded to one Ga, one Hf and one Zn)", "note": "Bare: In r²SCAN charge +2 lies 0.51 eV lower, by its relaxation alone, once the defect has moved to a site nearby, which isn't counted here. Bare: In HSE06 these atoms have left their sites in the clean stack, by up to 1.5 Å: in charge +1, Zn51. The energies and levels of such a charge include that rearrangement. With the passivant: In HSE06 these atoms have left their sites in the clean stack, by up to 2.5 Å: in charge +5, Zn42, O88, O139 and O210; in charge +4 and +3, O88, O117 and O139; in charge +2 and +1, O88 and O117. The energies and levels of such a charge include that rearrangement. With the passivant: In charge +5 the atoms ended in different forms in HSE06 and r²SCAN, so part of their difference is one of structure. With the passivant: In HSE06's charge +5, +4, +3, +2 and +1 the stack has rebonded well beyond the defect, and an atom over 5 Å away has moved by over 1 Å. Its energy and levels include that rearrangement. With the passivant: In HSE06 the far atoms' potential fits the model of charge +5 poorly, so its correction is less sure.", "HSE06": 2.02, "HISS": 2.63, "TASK": 1.3, "r²SCAN": 1.08}, {"member": "at a depth of 1.4 Å (O213, which was bonded to two Ga and one Hf)", "note": "In HSE06 these two charges are never the lowest together. In HSE06's charge +5 the passivant has left the vacancy's neighbours, and bonds only to O114 and O229. That charge's energies and levels are those of the open vacancy with the passivant beside it. In HSE06's charge +4 the passivant has left the vacancy's neighbours, and bonds only to O114. The vacancy has itself moved or spread, so that charge's energies and levels include a rearrangement, which the bare defect's may lack. In HSE06's charge +3 the passivated vacancy has moved or spread, by the test that the bare one has. Such a charge's energies and levels include that rearrangement. Bare: In HSE06 these atoms have left their sites in the clean stack, by up to 1.8 Å: in charge +2 and +1, Zn51 and O114; in charge 0, Ga33, Zn51 and O114. The energies and levels of such a charge include that rearrangement. With the passivant: In r²SCAN charge +3 lies 0.17 eV lower, by its relaxation alone, once the defect has moved to a site nearby, which isn't counted here. With the passivant: In HSE06 these atoms have left their sites in the clean stack, by up to 3.3 Å: in charge +5, Zn42, Zn51, O114, Hf161 and O257; in charge +4, Zn42, O114 and Hf161; in charge +3 and +2, Zn42, Zn51, Zn60, O114, Hf161 and O257; in charge +1, Zn51 and O114. The energies and levels of such a charge include that rearrangement. With the passivant: In HSE06's charge +5, +4, +3 and +2 the stack has rebonded well beyond the defect, and an atom over 5 Å away has moved by over 1 Å. Its energy and levels include that rearrangement. ", "HSE06": 2.39, "HISS": 2.83, "TASK": 1.86}, {"member": "at a depth of 2.5 Å (O227, which was bonded to two Ga and one In)", "note": "In HSE06 these two charges are never the lowest together. Bare: In HSE06's charge +2 the stack has rebonded well beyond the defect, and an atom over 5 Å away has moved by over 1 Å. Its energy and levels include that rearrangement. With the passivant: In HSE06 these atoms have left their sites in the clean stack, by up to 2.4 Å: in charge +5, +4 and +3, N261 and Zn42; in charge +2, Zn42; in charge +1, 0 and −1, Zn51. The energies and levels of such a charge include that rearrangement. With the passivant: In HSE06's charge +5, +4, +3 and +2 the stack has rebonded well beyond the defect, and an atom over 5 Å away has moved by over 1 Å. Its energy and levels include that rearrangement. ", "HSE06": 2.37, "HISS": 2.96, "TASK": 1.49, "r²SCAN": 1.49}, {"member": "at a depth of 6.3 Å (O65, which was bonded to two Ga and one In)", "note": "In HSE06 these two charges are never the lowest together. Bare: In r²SCAN charge +2 lies 2.40 eV lower, by its relaxation alone, once the defect has moved to a site nearby, which isn't counted here. Bare: In charge +1 the atoms ended in different forms in HSE06 and r²SCAN, so part of their difference is one of structure. With the passivant: In HSE06 these atoms have left their sites in the clean stack, by up to 2.4 Å: in charge +5, O218 and O250; in charge +4, Zn42, O218 and O250; in charge +3, Zn42 and O250. The energies and levels of such a charge include that rearrangement. With the passivant: In HSE06's charge +5, +4 and +3 the stack has rebonded well beyond the defect, and an atom over 5 Å away has moved by over 1 Å. Its energy and levels include that rearrangement. ", "HSE06": 1.92, "HISS": 2.46, "TASK": 1.1, "r²SCAN": 1.03}]}, {"quantity": "the level +3/+2 with the passivant, in eV over the valence edge of amorphous InGa₃Zn₂O₈", "methods_and_checks": ["Plane-wave PAW DFT, with waves that fade out about a cutoff of 510 eV and end at 561, the one k-point (¼, ¼, ¼) and 0.01 eV of Gaussian smearing. The meta-GGA r²SCAN and the screened hybrid HSE06 each relaxed all the atoms, at a fixed lattice. The learned potential PET-MAD proposed the forms. Each defect is in its lowest held charge, and a group such as OH is whole unless a note says otherwise. A layer's band edges are calculated apart, in the same functional on a k-mesh, and lined up by the potential at its inner atoms. They are the bulk material's, and lack a thin layer's confinement, though a monolayer's are those of the lone sheet. A crystal's have r²SCAN's shift from spin–orbit coupling, which nothing else has, and a glass's lie in the tails of its bands. Against 10 measured activation energies of H₂'s reaction with dangling bonds and of the H's loss, with zero-point terms, HSE06 was 0.35 eV off on average (16% of their size). That missed our marks, but beat predicting no change between like cases. The others' mean misses were: HISS 0.36 eV (17%), r²SCAN 0.39 eV (18%). At the Si and Ge of a channel, its barriers counted from H₂ in the gas were on average 0.33 eV too low (21%), and its energies to free an H atom 0.48 eV too high (18%). Some of the measured barriers count from H₂ dissolved in the oxide, which could move that first error by 0.1 eV (6%) either way. Those are all in Si, SiGe, SiC or SiO₂, and no other material's, passivant's or step's energy was checked. r²SCAN's anharmonic X–H stretches were on average 2.6% from 12 measured ones, some of them on free surfaces. That failed our check, as it did no better between like cases than predicting no change. Against 10 measured levels of dangling bonds at Si and SiC under SiO₂, HSE06 was 0.58 eV off on average (28% of the gap). That failed our check, as it did no better between like cases than predicting no change. On Si its +1/0 levels were on average 0.31 eV too low (28%), and its 0/−1 levels 0.13 eV too high (12%). On SiC those of a C adatom over a second-layer C, which may not be the measured centre, were 2.01 eV too high (62%). Against 46 measured levels of main-group defects in bulk crystals, placed in the middle of such stacks' channels, HSE06 gave a value for 43, and was 0.13 eV off on average (7% of the gap). That missed our marks, but beat predicting no change between like cases. Against 24 measured levels of transition metals placed likewise, HSE06 was 0.18 eV off on average (13% of the gap). That passed our check. Against 9 measured levels in insulators, which are less surely assigned, HSE06 gave a value for 7, and was 0.54 eV off on average (8% of the insulator's calculated gap), mostly too low. That missed our marks, but beat predicting no change between like cases. Against 36 measured valence offsets at insulators, HSE06 was 0.73 eV off on average (36% of their size), mostly too low. That missed our marks, but beat predicting no change between like cases. HSE06's isotropic hyperfine couplings were a median of 22% from 9 measured ones. That missed our marks, but beat predicting no change between like cases."], "members": [{"member": "at a depth of 0.7 Å (O257, which was bonded to one Ga, one Hf and one Zn)", "note": "Bare: In r²SCAN charge +2 lies 0.51 eV lower, by its relaxation alone, once the defect has moved to a site nearby, which isn't counted here. Bare: In HSE06 these atoms have left their sites in the clean stack, by up to 1.5 Å: in charge +1, Zn51. The energies and levels of such a charge include that rearrangement. With the passivant: In HSE06 these atoms have left their sites in the clean stack, by up to 2.5 Å: in charge +5, Zn42, O88, O139 and O210; in charge +4 and +3, O88, O117 and O139; in charge +2 and +1, O88 and O117. The energies and levels of such a charge include that rearrangement. With the passivant: In charge +5 the atoms ended in different forms in HSE06 and r²SCAN, so part of their difference is one of structure. With the passivant: In HSE06's charge +5, +4, +3, +2 and +1 the stack has rebonded well beyond the defect, and an atom over 5 Å away has moved by over 1 Å. Its energy and levels include that rearrangement. With the passivant: In HSE06 the far atoms' potential fits the model of charge +5 poorly, so its correction is less sure.", "r²SCAN": 1.14}, {"member": "at a depth of 1.4 Å (O213, which was bonded to two Ga and one Hf)", "note": "In HSE06 these two charges are never the lowest together. In HSE06's charge +5 the passivant has left the vacancy's neighbours, and bonds only to O114 and O229. That charge's energies and levels are those of the open vacancy with the passivant beside it. In HSE06's charge +4 the passivant has left the vacancy's neighbours, and bonds only to O114. The vacancy has itself moved or spread, so that charge's energies and levels include a rearrangement, which the bare defect's may lack. In HSE06's charge +3 the passivated vacancy has moved or spread, by the test that the bare one has. Such a charge's energies and levels include that rearrangement. Bare: In HSE06 these atoms have left their sites in the clean stack, by up to 1.8 Å: in charge +2 and +1, Zn51 and O114; in charge 0, Ga33, Zn51 and O114. The energies and levels of such a charge include that rearrangement. With the passivant: In r²SCAN charge +3 lies 0.17 eV lower, by its relaxation alone, once the defect has moved to a site nearby, which isn't counted here. With the passivant: In HSE06 these atoms have left their sites in the clean stack, by up to 3.3 Å: in charge +5, Zn42, Zn51, O114, Hf161 and O257; in charge +4, Zn42, O114 and Hf161; in charge +3 and +2, Zn42, Zn51, Zn60, O114, Hf161 and O257; in charge +1, Zn51 and O114. The energies and levels of such a charge include that rearrangement. With the passivant: In HSE06's charge +5, +4, +3 and +2 the stack has rebonded well beyond the defect, and an atom over 5 Å away has moved by over 1 Å. Its energy and levels include that rearrangement. ", "HSE06": 2.53, "HISS": 2.87, "TASK": 2.29, "r²SCAN": 1.65}, {"member": "at a depth of 2.5 Å (O227, which was bonded to two Ga and one In)", "note": "In HSE06 these two charges are never the lowest together. Bare: In HSE06's charge +2 the stack has rebonded well beyond the defect, and an atom over 5 Å away has moved by over 1 Å. Its energy and levels include that rearrangement. With the passivant: In HSE06 these atoms have left their sites in the clean stack, by up to 2.4 Å: in charge +5, +4 and +3, N261 and Zn42; in charge +2, Zn42; in charge +1, 0 and −1, Zn51. The energies and levels of such a charge include that rearrangement. With the passivant: In HSE06's charge +5, +4, +3 and +2 the stack has rebonded well beyond the defect, and an atom over 5 Å away has moved by over 1 Å. Its energy and levels include that rearrangement. ", "r²SCAN": 1.41}]}, {"quantity": "the level +2/+1 with the passivant, in eV over the valence edge of amorphous InGa₃Zn₂O₈", "methods_and_checks": ["Plane-wave PAW DFT, with waves that fade out about a cutoff of 510 eV and end at 561, the one k-point (¼, ¼, ¼) and 0.01 eV of Gaussian smearing. The meta-GGA r²SCAN and the screened hybrid HSE06 each relaxed all the atoms, at a fixed lattice. The learned potential PET-MAD proposed the forms. Each defect is in its lowest held charge, and a group such as OH is whole unless a note says otherwise. A layer's band edges are calculated apart, in the same functional on a k-mesh, and lined up by the potential at its inner atoms. They are the bulk material's, and lack a thin layer's confinement, though a monolayer's are those of the lone sheet. A crystal's have r²SCAN's shift from spin–orbit coupling, which nothing else has, and a glass's lie in the tails of its bands. Against 10 measured activation energies of H₂'s reaction with dangling bonds and of the H's loss, with zero-point terms, HSE06 was 0.35 eV off on average (16% of their size). That missed our marks, but beat predicting no change between like cases. The others' mean misses were: HISS 0.36 eV (17%), r²SCAN 0.39 eV (18%). At the Si and Ge of a channel, its barriers counted from H₂ in the gas were on average 0.33 eV too low (21%), and its energies to free an H atom 0.48 eV too high (18%). Some of the measured barriers count from H₂ dissolved in the oxide, which could move that first error by 0.1 eV (6%) either way. Those are all in Si, SiGe, SiC or SiO₂, and no other material's, passivant's or step's energy was checked. r²SCAN's anharmonic X–H stretches were on average 2.6% from 12 measured ones, some of them on free surfaces. That failed our check, as it did no better between like cases than predicting no change. Against 10 measured levels of dangling bonds at Si and SiC under SiO₂, HSE06 was 0.58 eV off on average (28% of the gap). That failed our check, as it did no better between like cases than predicting no change. On Si its +1/0 levels were on average 0.31 eV too low (28%), and its 0/−1 levels 0.13 eV too high (12%). On SiC those of a C adatom over a second-layer C, which may not be the measured centre, were 2.01 eV too high (62%). Against 46 measured levels of main-group defects in bulk crystals, placed in the middle of such stacks' channels, HSE06 gave a value for 43, and was 0.13 eV off on average (7% of the gap). That missed our marks, but beat predicting no change between like cases. Against 24 measured levels of transition metals placed likewise, HSE06 was 0.18 eV off on average (13% of the gap). That passed our check. Against 9 measured levels in insulators, which are less surely assigned, HSE06 gave a value for 7, and was 0.54 eV off on average (8% of the insulator's calculated gap), mostly too low. That missed our marks, but beat predicting no change between like cases. Against 36 measured valence offsets at insulators, HSE06 was 0.73 eV off on average (36% of their size), mostly too low. That missed our marks, but beat predicting no change between like cases. HSE06's isotropic hyperfine couplings were a median of 22% from 9 measured ones. That missed our marks, but beat predicting no change between like cases."], "members": [{"member": "at a depth of 0.7 Å (O257, which was bonded to one Ga, one Hf and one Zn)", "note": "Bare: In r²SCAN charge +2 lies 0.51 eV lower, by its relaxation alone, once the defect has moved to a site nearby, which isn't counted here. Bare: In HSE06 these atoms have left their sites in the clean stack, by up to 1.5 Å: in charge +1, Zn51. The energies and levels of such a charge include that rearrangement. With the passivant: In HSE06 these atoms have left their sites in the clean stack, by up to 2.5 Å: in charge +5, Zn42, O88, O139 and O210; in charge +4 and +3, O88, O117 and O139; in charge +2 and +1, O88 and O117. The energies and levels of such a charge include that rearrangement. With the passivant: In charge +5 the atoms ended in different forms in HSE06 and r²SCAN, so part of their difference is one of structure. With the passivant: In HSE06's charge +5, +4, +3, +2 and +1 the stack has rebonded well beyond the defect, and an atom over 5 Å away has moved by over 1 Å. Its energy and levels include that rearrangement. With the passivant: In HSE06 the far atoms' potential fits the model of charge +5 poorly, so its correction is less sure.", "HSE06": 2.63, "HISS": 3.25, "TASK": 1.85, "r²SCAN": 1.76}, {"member": "at a depth of 1.4 Å (O213, which was bonded to two Ga and one Hf)", "note": "In HSE06 these two charges are never the lowest together. In HSE06's charge +5 the passivant has left the vacancy's neighbours, and bonds only to O114 and O229. That charge's energies and levels are those of the open vacancy with the passivant beside it. In HSE06's charge +4 the passivant has left the vacancy's neighbours, and bonds only to O114. The vacancy has itself moved or spread, so that charge's energies and levels include a rearrangement, which the bare defect's may lack. In HSE06's charge +3 the passivated vacancy has moved or spread, by the test that the bare one has. Such a charge's energies and levels include that rearrangement. Bare: In HSE06 these atoms have left their sites in the clean stack, by up to 1.8 Å: in charge +2 and +1, Zn51 and O114; in charge 0, Ga33, Zn51 and O114. The energies and levels of such a charge include that rearrangement. With the passivant: In r²SCAN charge +3 lies 0.17 eV lower, by its relaxation alone, once the defect has moved to a site nearby, which isn't counted here. With the passivant: In HSE06 these atoms have left their sites in the clean stack, by up to 3.3 Å: in charge +5, Zn42, Zn51, O114, Hf161 and O257; in charge +4, Zn42, O114 and Hf161; in charge +3 and +2, Zn42, Zn51, Zn60, O114, Hf161 and O257; in charge +1, Zn51 and O114. The energies and levels of such a charge include that rearrangement. With the passivant: In HSE06's charge +5, +4, +3 and +2 the stack has rebonded well beyond the defect, and an atom over 5 Å away has moved by over 1 Å. Its energy and levels include that rearrangement. ", "HISS": 3.3, "TASK": 0.67, "r²SCAN": 1.08}, {"member": "at a depth of 2.5 Å (O227, which was bonded to two Ga and one In)", "note": "In HSE06 these two charges are never the lowest together. Bare: In HSE06's charge +2 the stack has rebonded well beyond the defect, and an atom over 5 Å away has moved by over 1 Å. Its energy and levels include that rearrangement. With the passivant: In HSE06 these atoms have left their sites in the clean stack, by up to 2.4 Å: in charge +5, +4 and +3, N261 and Zn42; in charge +2, Zn42; in charge +1, 0 and −1, Zn51. The energies and levels of such a charge include that rearrangement. With the passivant: In HSE06's charge +5, +4, +3 and +2 the stack has rebonded well beyond the defect, and an atom over 5 Å away has moved by over 1 Å. Its energy and levels include that rearrangement. ", "HSE06": 2.06, "HISS": 2.67, "TASK": 1.27, "r²SCAN": 1.14}]}, {"quantity": "the level +1/0 with the passivant, in eV over the valence edge of amorphous InGa₃Zn₂O₈", "methods_and_checks": ["Plane-wave PAW DFT, with waves that fade out about a cutoff of 510 eV and end at 561, the one k-point (¼, ¼, ¼) and 0.01 eV of Gaussian smearing. The meta-GGA r²SCAN and the screened hybrid HSE06 each relaxed all the atoms, at a fixed lattice. The learned potential PET-MAD proposed the forms. Each defect is in its lowest held charge, and a group such as OH is whole unless a note says otherwise. A layer's band edges are calculated apart, in the same functional on a k-mesh, and lined up by the potential at its inner atoms. They are the bulk material's, and lack a thin layer's confinement, though a monolayer's are those of the lone sheet. A crystal's have r²SCAN's shift from spin–orbit coupling, which nothing else has, and a glass's lie in the tails of its bands. Against 10 measured activation energies of H₂'s reaction with dangling bonds and of the H's loss, with zero-point terms, HSE06 was 0.35 eV off on average (16% of their size). That missed our marks, but beat predicting no change between like cases. The others' mean misses were: HISS 0.36 eV (17%), r²SCAN 0.39 eV (18%). At the Si and Ge of a channel, its barriers counted from H₂ in the gas were on average 0.33 eV too low (21%), and its energies to free an H atom 0.48 eV too high (18%). Some of the measured barriers count from H₂ dissolved in the oxide, which could move that first error by 0.1 eV (6%) either way. Those are all in Si, SiGe, SiC or SiO₂, and no other material's, passivant's or step's energy was checked. r²SCAN's anharmonic X–H stretches were on average 2.6% from 12 measured ones, some of them on free surfaces. That failed our check, as it did no better between like cases than predicting no change. Against 10 measured levels of dangling bonds at Si and SiC under SiO₂, HSE06 was 0.58 eV off on average (28% of the gap). That failed our check, as it did no better between like cases than predicting no change. On Si its +1/0 levels were on average 0.31 eV too low (28%), and its 0/−1 levels 0.13 eV too high (12%). On SiC those of a C adatom over a second-layer C, which may not be the measured centre, were 2.01 eV too high (62%). Against 46 measured levels of main-group defects in bulk crystals, placed in the middle of such stacks' channels, HSE06 gave a value for 43, and was 0.13 eV off on average (7% of the gap). That missed our marks, but beat predicting no change between like cases. Against 24 measured levels of transition metals placed likewise, HSE06 was 0.18 eV off on average (13% of the gap). That passed our check. Against 9 measured levels in insulators, which are less surely assigned, HSE06 gave a value for 7, and was 0.54 eV off on average (8% of the insulator's calculated gap), mostly too low. That missed our marks, but beat predicting no change between like cases. Against 36 measured valence offsets at insulators, HSE06 was 0.73 eV off on average (36% of their size), mostly too low. That missed our marks, but beat predicting no change between like cases. HSE06's isotropic hyperfine couplings were a median of 22% from 9 measured ones. That missed our marks, but beat predicting no change between like cases."], "members": [{"member": "at a depth of 0.7 Å (O257, which was bonded to one Ga, one Hf and one Zn)", "note": "In HSE06 these two charges are never the lowest together. Bare: In r²SCAN charge +2 lies 0.51 eV lower, by its relaxation alone, once the defect has moved to a site nearby, which isn't counted here. Bare: In HSE06 these atoms have left their sites in the clean stack, by up to 1.5 Å: in charge +1, Zn51. The energies and levels of such a charge include that rearrangement. With the passivant: In HSE06 these atoms have left their sites in the clean stack, by up to 2.5 Å: in charge +5, Zn42, O88, O139 and O210; in charge +4 and +3, O88, O117 and O139; in charge +2 and +1, O88 and O117. The energies and levels of such a charge include that rearrangement. With the passivant: In charge +5 the atoms ended in different forms in HSE06 and r²SCAN, so part of their difference is one of structure. With the passivant: In HSE06's charge +5, +4, +3, +2 and +1 the stack has rebonded well beyond the defect, and an atom over 5 Å away has moved by over 1 Å. Its energy and levels include that rearrangement. With the passivant: In HSE06 the far atoms' potential fits the model of charge +5 poorly, so its correction is less sure."}, {"member": "at a depth of 1.4 Å (O213, which was bonded to two Ga and one Hf)", "note": "In HSE06 these two charges are never the lowest together. In HSE06's charge +5 the passivant has left the vacancy's neighbours, and bonds only to O114 and O229. That charge's energies and levels are those of the open vacancy with the passivant beside it. In HSE06's charge +4 the passivant has left the vacancy's neighbours, and bonds only to O114. The vacancy has itself moved or spread, so that charge's energies and levels include a rearrangement, which the bare defect's may lack. In HSE06's charge +3 the passivated vacancy has moved or spread, by the test that the bare one has. Such a charge's energies and levels include that rearrangement. Bare: In HSE06 these atoms have left their sites in the clean stack, by up to 1.8 Å: in charge +2 and +1, Zn51 and O114; in charge 0, Ga33, Zn51 and O114. The energies and levels of such a charge include that rearrangement. With the passivant: In r²SCAN charge +3 lies 0.17 eV lower, by its relaxation alone, once the defect has moved to a site nearby, which isn't counted here. With the passivant: In HSE06 these atoms have left their sites in the clean stack, by up to 3.3 Å: in charge +5, Zn42, Zn51, O114, Hf161 and O257; in charge +4, Zn42, O114 and Hf161; in charge +3 and +2, Zn42, Zn51, Zn60, O114, Hf161 and O257; in charge +1, Zn51 and O114. The energies and levels of such a charge include that rearrangement. With the passivant: In HSE06's charge +5, +4, +3 and +2 the stack has rebonded well beyond the defect, and an atom over 5 Å away has moved by over 1 Å. Its energy and levels include that rearrangement. ", "HSE06": 3.4, "HISS": 3.83, "TASK": 2.15, "r²SCAN": 2.31}, {"member": "at a depth of 2.5 Å (O227, which was bonded to two Ga and one In)", "note": "Bare: In HSE06's charge +2 the stack has rebonded well beyond the defect, and an atom over 5 Å away has moved by over 1 Å. Its energy and levels include that rearrangement. With the passivant: In HSE06 these atoms have left their sites in the clean stack, by up to 2.4 Å: in charge +5, +4 and +3, N261 and Zn42; in charge +2, Zn42; in charge +1, 0 and −1, Zn51. The energies and levels of such a charge include that rearrangement. With the passivant: In HSE06's charge +5, +4, +3 and +2 the stack has rebonded well beyond the defect, and an atom over 5 Å away has moved by over 1 Å. Its energy and levels include that rearrangement. ", "HSE06": 2.31, "HISS": 2.67, "TASK": 1.17, "r²SCAN": 1.21}, {"member": "at a depth of 6.3 Å (O65, which was bonded to two Ga and one In)", "note": "In HSE06 these two charges are never the lowest together. Bare: In r²SCAN charge +2 lies 2.40 eV lower, by its relaxation alone, once the defect has moved to a site nearby, which isn't counted here. Bare: In charge +1 the atoms ended in different forms in HSE06 and r²SCAN, so part of their difference is one of structure. With the passivant: In HSE06 these atoms have left their sites in the clean stack, by up to 2.4 Å: in charge +5, O218 and O250; in charge +4, Zn42, O218 and O250; in charge +3, Zn42 and O250. The energies and levels of such a charge include that rearrangement. With the passivant: In HSE06's charge +5, +4 and +3 the stack has rebonded well beyond the defect, and an atom over 5 Å away has moved by over 1 Å. Its energy and levels include that rearrangement. ", "HISS": 1.95, "TASK": 0.44, "r²SCAN": 0.5}]}, {"quantity": "the level +1/−1 with the passivant, in eV over the valence edge of amorphous InGa₃Zn₂O₈", "methods_and_checks": ["Plane-wave PAW DFT, with waves that fade out about a cutoff of 510 eV and end at 561, the one k-point (¼, ¼, ¼) and 0.01 eV of Gaussian smearing. The meta-GGA r²SCAN and the screened hybrid HSE06 each relaxed all the atoms, at a fixed lattice. The learned potential PET-MAD proposed the forms. Each defect is in its lowest held charge, and a group such as OH is whole unless a note says otherwise. A layer's band edges are calculated apart, in the same functional on a k-mesh, and lined up by the potential at its inner atoms. They are the bulk material's, and lack a thin layer's confinement, though a monolayer's are those of the lone sheet. A crystal's have r²SCAN's shift from spin–orbit coupling, which nothing else has, and a glass's lie in the tails of its bands. Against 10 measured activation energies of H₂'s reaction with dangling bonds and of the H's loss, with zero-point terms, HSE06 was 0.35 eV off on average (16% of their size). That missed our marks, but beat predicting no change between like cases. The others' mean misses were: HISS 0.36 eV (17%), r²SCAN 0.39 eV (18%). At the Si and Ge of a channel, its barriers counted from H₂ in the gas were on average 0.33 eV too low (21%), and its energies to free an H atom 0.48 eV too high (18%). Some of the measured barriers count from H₂ dissolved in the oxide, which could move that first error by 0.1 eV (6%) either way. Those are all in Si, SiGe, SiC or SiO₂, and no other material's, passivant's or step's energy was checked. r²SCAN's anharmonic X–H stretches were on average 2.6% from 12 measured ones, some of them on free surfaces. That failed our check, as it did no better between like cases than predicting no change. Against 10 measured levels of dangling bonds at Si and SiC under SiO₂, HSE06 was 0.58 eV off on average (28% of the gap). That failed our check, as it did no better between like cases than predicting no change. On Si its +1/0 levels were on average 0.31 eV too low (28%), and its 0/−1 levels 0.13 eV too high (12%). On SiC those of a C adatom over a second-layer C, which may not be the measured centre, were 2.01 eV too high (62%). Against 46 measured levels of main-group defects in bulk crystals, placed in the middle of such stacks' channels, HSE06 gave a value for 43, and was 0.13 eV off on average (7% of the gap). That missed our marks, but beat predicting no change between like cases. Against 24 measured levels of transition metals placed likewise, HSE06 was 0.18 eV off on average (13% of the gap). That passed our check. Against 9 measured levels in insulators, which are less surely assigned, HSE06 gave a value for 7, and was 0.54 eV off on average (8% of the insulator's calculated gap), mostly too low. That missed our marks, but beat predicting no change between like cases. Against 36 measured valence offsets at insulators, HSE06 was 0.73 eV off on average (36% of their size), mostly too low. That missed our marks, but beat predicting no change between like cases. HSE06's isotropic hyperfine couplings were a median of 22% from 9 measured ones. That missed our marks, but beat predicting no change between like cases."], "members": [{"member": "at a depth of 0.7 Å (O257, which was bonded to one Ga, one Hf and one Zn)", "note": "Bare: In r²SCAN charge +2 lies 0.51 eV lower, by its relaxation alone, once the defect has moved to a site nearby, which isn't counted here. Bare: In HSE06 these atoms have left their sites in the clean stack, by up to 1.5 Å: in charge +1, Zn51. The energies and levels of such a charge include that rearrangement. With the passivant: In HSE06 these atoms have left their sites in the clean stack, by up to 2.5 Å: in charge +5, Zn42, O88, O139 and O210; in charge +4 and +3, O88, O117 and O139; in charge +2 and +1, O88 and O117. The energies and levels of such a charge include that rearrangement. With the passivant: In charge +5 the atoms ended in different forms in HSE06 and r²SCAN, so part of their difference is one of structure. With the passivant: In HSE06's charge +5, +4, +3, +2 and +1 the stack has rebonded well beyond the defect, and an atom over 5 Å away has moved by over 1 Å. Its energy and levels include that rearrangement. With the passivant: In HSE06 the far atoms' potential fits the model of charge +5 poorly, so its correction is less sure.", "HSE06": 2.71, "HISS": 3.24, "TASK": 1.74, "r²SCAN": 1.76}, {"member": "at a depth of 1.4 Å (O213, which was bonded to two Ga and one Hf)", "note": "In HSE06's charge +5 the passivant has left the vacancy's neighbours, and bonds only to O114 and O229. That charge's energies and levels are those of the open vacancy with the passivant beside it. In HSE06's charge +4 the passivant has left the vacancy's neighbours, and bonds only to O114. The vacancy has itself moved or spread, so that charge's energies and levels include a rearrangement, which the bare defect's may lack. In HSE06's charge +3 the passivated vacancy has moved or spread, by the test that the bare one has. Such a charge's energies and levels include that rearrangement. Bare: In HSE06 these atoms have left their sites in the clean stack, by up to 1.8 Å: in charge +2 and +1, Zn51 and O114; in charge 0, Ga33, Zn51 and O114. The energies and levels of such a charge include that rearrangement. With the passivant: In r²SCAN charge +3 lies 0.17 eV lower, by its relaxation alone, once the defect has moved to a site nearby, which isn't counted here. With the passivant: In HSE06 these atoms have left their sites in the clean stack, by up to 3.3 Å: in charge +5, Zn42, Zn51, O114, Hf161 and O257; in charge +4, Zn42, O114 and Hf161; in charge +3 and +2, Zn42, Zn51, Zn60, O114, Hf161 and O257; in charge +1, Zn51 and O114. The energies and levels of such a charge include that rearrangement. With the passivant: In HSE06's charge +5, +4, +3 and +2 the stack has rebonded well beyond the defect, and an atom over 5 Å away has moved by over 1 Å. Its energy and levels include that rearrangement. ", "HSE06": 2.71, "HISS": 3.28, "TASK": 1.61, "r²SCAN": 1.74}], "agreement": {"margin": 0.05, "HISS against HSE06": {"on_each_member's_sign": {"agree": 2, "disagree": 0}, "on_each_pair's_order": {"agree": 0, "disagree": 0, "too_close_to_tell": 1}, "mean_difference": 0.55, "mean_absolute_difference_as_percent_of_the_mean_size": 20.3, "mean_absolute_difference_in_changes_between_members_as_percent_of_their_mean_size": null}, "TASK against HSE06": {"on_each_member's_sign": {"agree": 2, "disagree": 0}, "on_each_pair's_order": {"agree": 0, "disagree": 0, "too_close_to_tell": 1}, "mean_difference": -1.03, "mean_absolute_difference_as_percent_of_the_mean_size": 38.2, "mean_absolute_difference_in_changes_between_members_as_percent_of_their_mean_size": null}, "r²SCAN against HSE06": {"on_each_member's_sign": {"agree": 2, "disagree": 0}, "on_each_pair's_order": {"agree": 0, "disagree": 0, "too_close_to_tell": 1}, "mean_difference": -0.96, "mean_absolute_difference_as_percent_of_the_mean_size": 35.4, "mean_absolute_difference_in_changes_between_members_as_percent_of_their_mean_size": null}}}, {"quantity": "the level 0/−1 with the passivant, in eV over the valence edge of amorphous InGa₃Zn₂O₈", "methods_and_checks": ["Plane-wave PAW DFT, with waves that fade out about a cutoff of 510 eV and end at 561, the one k-point (¼, ¼, ¼) and 0.01 eV of Gaussian smearing. The meta-GGA r²SCAN and the screened hybrid HSE06 each relaxed all the atoms, at a fixed lattice. The learned potential PET-MAD proposed the forms. Each defect is in its lowest held charge, and a group such as OH is whole unless a note says otherwise. A layer's band edges are calculated apart, in the same functional on a k-mesh, and lined up by the potential at its inner atoms. They are the bulk material's, and lack a thin layer's confinement, though a monolayer's are those of the lone sheet. A crystal's have r²SCAN's shift from spin–orbit coupling, which nothing else has, and a glass's lie in the tails of its bands. Against 10 measured activation energies of H₂'s reaction with dangling bonds and of the H's loss, with zero-point terms, HSE06 was 0.35 eV off on average (16% of their size). That missed our marks, but beat predicting no change between like cases. The others' mean misses were: HISS 0.36 eV (17%), r²SCAN 0.39 eV (18%). At the Si and Ge of a channel, its barriers counted from H₂ in the gas were on average 0.33 eV too low (21%), and its energies to free an H atom 0.48 eV too high (18%). Some of the measured barriers count from H₂ dissolved in the oxide, which could move that first error by 0.1 eV (6%) either way. Those are all in Si, SiGe, SiC or SiO₂, and no other material's, passivant's or step's energy was checked. r²SCAN's anharmonic X–H stretches were on average 2.6% from 12 measured ones, some of them on free surfaces. That failed our check, as it did no better between like cases than predicting no change. Against 10 measured levels of dangling bonds at Si and SiC under SiO₂, HSE06 was 0.58 eV off on average (28% of the gap). That failed our check, as it did no better between like cases than predicting no change. On Si its +1/0 levels were on average 0.31 eV too low (28%), and its 0/−1 levels 0.13 eV too high (12%). On SiC those of a C adatom over a second-layer C, which may not be the measured centre, were 2.01 eV too high (62%). Against 46 measured levels of main-group defects in bulk crystals, placed in the middle of such stacks' channels, HSE06 gave a value for 43, and was 0.13 eV off on average (7% of the gap). That missed our marks, but beat predicting no change between like cases. Against 24 measured levels of transition metals placed likewise, HSE06 was 0.18 eV off on average (13% of the gap). That passed our check. Against 9 measured levels in insulators, which are less surely assigned, HSE06 gave a value for 7, and was 0.54 eV off on average (8% of the insulator's calculated gap), mostly too low. That missed our marks, but beat predicting no change between like cases. Against 36 measured valence offsets at insulators, HSE06 was 0.73 eV off on average (36% of their size), mostly too low. That missed our marks, but beat predicting no change between like cases. HSE06's isotropic hyperfine couplings were a median of 22% from 9 measured ones. That missed our marks, but beat predicting no change between like cases."], "members": [{"member": "at a depth of 0.7 Å (O257, which was bonded to one Ga, one Hf and one Zn)", "note": "In HSE06 these two charges are never the lowest together. Bare: In r²SCAN charge +2 lies 0.51 eV lower, by its relaxation alone, once the defect has moved to a site nearby, which isn't counted here. Bare: In HSE06 these atoms have left their sites in the clean stack, by up to 1.5 Å: in charge +1, Zn51. The energies and levels of such a charge include that rearrangement. With the passivant: In HSE06 these atoms have left their sites in the clean stack, by up to 2.5 Å: in charge +5, Zn42, O88, O139 and O210; in charge +4 and +3, O88, O117 and O139; in charge +2 and +1, O88 and O117. The energies and levels of such a charge include that rearrangement. With the passivant: In charge +5 the atoms ended in different forms in HSE06 and r²SCAN, so part of their difference is one of structure. With the passivant: In HSE06's charge +5, +4, +3, +2 and +1 the stack has rebonded well beyond the defect, and an atom over 5 Å away has moved by over 1 Å. Its energy and levels include that rearrangement. With the passivant: In HSE06 the far atoms' potential fits the model of charge +5 poorly, so its correction is less sure.", "HSE06": 2.41, "HISS": 3.1, "TASK": 1.6, "r²SCAN": 1.62}, {"member": "at a depth of 1.4 Å (O213, which was bonded to two Ga and one Hf)", "note": "In HSE06 these two charges are never the lowest together. In HSE06's charge +5 the passivant has left the vacancy's neighbours, and bonds only to O114 and O229. That charge's energies and levels are those of the open vacancy with the passivant beside it. In HSE06's charge +4 the passivant has left the vacancy's neighbours, and bonds only to O114. The vacancy has itself moved or spread, so that charge's energies and levels include a rearrangement, which the bare defect's may lack. In HSE06's charge +3 the passivated vacancy has moved or spread, by the test that the bare one has. Such a charge's energies and levels include that rearrangement. Bare: In HSE06 these atoms have left their sites in the clean stack, by up to 1.8 Å: in charge +2 and +1, Zn51 and O114; in charge 0, Ga33, Zn51 and O114. The energies and levels of such a charge include that rearrangement. With the passivant: In r²SCAN charge +3 lies 0.17 eV lower, by its relaxation alone, once the defect has moved to a site nearby, which isn't counted here. With the passivant: In HSE06 these atoms have left their sites in the clean stack, by up to 3.3 Å: in charge +5, Zn42, Zn51, O114, Hf161 and O257; in charge +4, Zn42, O114 and Hf161; in charge +3 and +2, Zn42, Zn51, Zn60, O114, Hf161 and O257; in charge +1, Zn51 and O114. The energies and levels of such a charge include that rearrangement. With the passivant: In HSE06's charge +5, +4, +3 and +2 the stack has rebonded well beyond the defect, and an atom over 5 Å away has moved by over 1 Å. Its energy and levels include that rearrangement. ", "HSE06": 2.01, "HISS": 2.73, "TASK": 1.08, "r²SCAN": 1.18}, {"member": "at a depth of 2.5 Å (O227, which was bonded to two Ga and one In)", "note": "Bare: In HSE06's charge +2 the stack has rebonded well beyond the defect, and an atom over 5 Å away has moved by over 1 Å. Its energy and levels include that rearrangement. With the passivant: In HSE06 these atoms have left their sites in the clean stack, by up to 2.4 Å: in charge +5, +4 and +3, N261 and Zn42; in charge +2, Zn42; in charge +1, 0 and −1, Zn51. The energies and levels of such a charge include that rearrangement. With the passivant: In HSE06's charge +5, +4, +3 and +2 the stack has rebonded well beyond the defect, and an atom over 5 Å away has moved by over 1 Å. Its energy and levels include that rearrangement. ", "HSE06": 2.52, "HISS": 3.49, "TASK": 1.33, "r²SCAN": 1.55}, {"member": "at a depth of 6.3 Å (O65, which was bonded to two Ga and one In)", "note": "Bare: In r²SCAN charge +2 lies 2.40 eV lower, by its relaxation alone, once the defect has moved to a site nearby, which isn't counted here. Bare: In charge +1 the atoms ended in different forms in HSE06 and r²SCAN, so part of their difference is one of structure. With the passivant: In HSE06 these atoms have left their sites in the clean stack, by up to 2.4 Å: in charge +5, O218 and O250; in charge +4, Zn42, O218 and O250; in charge +3, Zn42 and O250. The energies and levels of such a charge include that rearrangement. With the passivant: In HSE06's charge +5, +4 and +3 the stack has rebonded well beyond the defect, and an atom over 5 Å away has moved by over 1 Å. Its energy and levels include that rearrangement. ", "HSE06": 1.76, "HISS": 2.33, "TASK": 1.04, "r²SCAN": 0.98}], "agreement": {"margin": 0.05, "HISS against HSE06": {"on_each_member's_sign": {"agree": 4, "disagree": 0}, "on_each_pair's_order": {"agree": 6, "disagree": 0}, "mean_difference": 0.738, "mean_absolute_difference_as_percent_of_the_mean_size": 33.9, "mean_absolute_difference_in_changes_between_members_as_percent_of_their_mean_size": 45.9}, "TASK against HSE06": {"on_each_member's_sign": {"agree": 4, "disagree": 0}, "on_each_pair's_order": {"agree": 4, "disagree": 1, "too_close_to_tell": 1}, "mean_difference": -0.912, "mean_absolute_difference_as_percent_of_the_mean_size": 42.0, "mean_absolute_difference_in_changes_between_members_as_percent_of_their_mean_size": 57.1}, "r²SCAN against HSE06": {"on_each_member's_sign": {"agree": 4, "disagree": 0}, "on_each_pair's_order": {"agree": 5, "disagree": 1}, "mean_difference": -0.843, "mean_absolute_difference_as_percent_of_the_mean_size": 38.7, "mean_absolute_difference_in_changes_between_members_as_percent_of_their_mean_size": 22.8}}}, {"quantity": "the level +4/+1 with the passivant, in eV over the valence edge of amorphous InGa₃Zn₂O₈", "methods_and_checks": ["Plane-wave PAW DFT, with waves that fade out about a cutoff of 510 eV and end at 561, the one k-point (¼, ¼, ¼) and 0.01 eV of Gaussian smearing. The meta-GGA r²SCAN and the screened hybrid HSE06 each relaxed all the atoms, at a fixed lattice. The learned potential PET-MAD proposed the forms. Each defect is in its lowest held charge, and a group such as OH is whole unless a note says otherwise. A layer's band edges are calculated apart, in the same functional on a k-mesh, and lined up by the potential at its inner atoms. They are the bulk material's, and lack a thin layer's confinement, though a monolayer's are those of the lone sheet. A crystal's have r²SCAN's shift from spin–orbit coupling, which nothing else has, and a glass's lie in the tails of its bands. Against 10 measured activation energies of H₂'s reaction with dangling bonds and of the H's loss, with zero-point terms, HSE06 was 0.35 eV off on average (16% of their size). That missed our marks, but beat predicting no change between like cases. The others' mean misses were: HISS 0.36 eV (17%), r²SCAN 0.39 eV (18%). At the Si and Ge of a channel, its barriers counted from H₂ in the gas were on average 0.33 eV too low (21%), and its energies to free an H atom 0.48 eV too high (18%). Some of the measured barriers count from H₂ dissolved in the oxide, which could move that first error by 0.1 eV (6%) either way. Those are all in Si, SiGe, SiC or SiO₂, and no other material's, passivant's or step's energy was checked. r²SCAN's anharmonic X–H stretches were on average 2.6% from 12 measured ones, some of them on free surfaces. That failed our check, as it did no better between like cases than predicting no change. Against 10 measured levels of dangling bonds at Si and SiC under SiO₂, HSE06 was 0.58 eV off on average (28% of the gap). That failed our check, as it did no better between like cases than predicting no change. On Si its +1/0 levels were on average 0.31 eV too low (28%), and its 0/−1 levels 0.13 eV too high (12%). On SiC those of a C adatom over a second-layer C, which may not be the measured centre, were 2.01 eV too high (62%). Against 46 measured levels of main-group defects in bulk crystals, placed in the middle of such stacks' channels, HSE06 gave a value for 43, and was 0.13 eV off on average (7% of the gap). That missed our marks, but beat predicting no change between like cases. Against 24 measured levels of transition metals placed likewise, HSE06 was 0.18 eV off on average (13% of the gap). That passed our check. Against 9 measured levels in insulators, which are less surely assigned, HSE06 gave a value for 7, and was 0.54 eV off on average (8% of the insulator's calculated gap), mostly too low. That missed our marks, but beat predicting no change between like cases. Against 36 measured valence offsets at insulators, HSE06 was 0.73 eV off on average (36% of their size), mostly too low. That missed our marks, but beat predicting no change between like cases. HSE06's isotropic hyperfine couplings were a median of 22% from 9 measured ones. That missed our marks, but beat predicting no change between like cases."], "members": [{"member": "at a depth of 1.4 Å (O213, which was bonded to two Ga and one Hf)", "note": "In HSE06's charge +5 the passivant has left the vacancy's neighbours, and bonds only to O114 and O229. That charge's energies and levels are those of the open vacancy with the passivant beside it. In HSE06's charge +4 the passivant has left the vacancy's neighbours, and bonds only to O114. The vacancy has itself moved or spread, so that charge's energies and levels include a rearrangement, which the bare defect's may lack. In HSE06's charge +3 the passivated vacancy has moved or spread, by the test that the bare one has. Such a charge's energies and levels include that rearrangement. Bare: In HSE06 these atoms have left their sites in the clean stack, by up to 1.8 Å: in charge +2 and +1, Zn51 and O114; in charge 0, Ga33, Zn51 and O114. The energies and levels of such a charge include that rearrangement. With the passivant: In r²SCAN charge +3 lies 0.17 eV lower, by its relaxation alone, once the defect has moved to a site nearby, which isn't counted here. With the passivant: In HSE06 these atoms have left their sites in the clean stack, by up to 3.3 Å: in charge +5, Zn42, Zn51, O114, Hf161 and O257; in charge +4, Zn42, O114 and Hf161; in charge +3 and +2, Zn42, Zn51, Zn60, O114, Hf161 and O257; in charge +1, Zn51 and O114. The energies and levels of such a charge include that rearrangement. With the passivant: In HSE06's charge +5, +4, +3 and +2 the stack has rebonded well beyond the defect, and an atom over 5 Å away has moved by over 1 Å. Its energy and levels include that rearrangement. ", "HSE06": 2.37, "HISS": 3.0, "TASK": 1.6, "r²SCAN": 1.39}, {"member": "at a depth of 2.5 Å (O227, which was bonded to two Ga and one In)", "note": "Bare: In HSE06's charge +2 the stack has rebonded well beyond the defect, and an atom over 5 Å away has moved by over 1 Å. Its energy and levels include that rearrangement. With the passivant: In HSE06 these atoms have left their sites in the clean stack, by up to 2.4 Å: in charge +5, +4 and +3, N261 and Zn42; in charge +2, Zn42; in charge +1, 0 and −1, Zn51. The energies and levels of such a charge include that rearrangement. With the passivant: In HSE06's charge +5, +4, +3 and +2 the stack has rebonded well beyond the defect, and an atom over 5 Å away has moved by over 1 Å. Its energy and levels include that rearrangement. ", "HSE06": 2.3, "HISS": 2.85, "TASK": 1.4}]}, {"quantity": "the level +4/0 with the passivant, in eV over the valence edge of amorphous InGa₃Zn₂O₈", "methods_and_checks": ["Plane-wave PAW DFT, with waves that fade out about a cutoff of 510 eV and end at 561, the one k-point (¼, ¼, ¼) and 0.01 eV of Gaussian smearing. The meta-GGA r²SCAN and the screened hybrid HSE06 each relaxed all the atoms, at a fixed lattice. The learned potential PET-MAD proposed the forms. Each defect is in its lowest held charge, and a group such as OH is whole unless a note says otherwise. A layer's band edges are calculated apart, in the same functional on a k-mesh, and lined up by the potential at its inner atoms. They are the bulk material's, and lack a thin layer's confinement, though a monolayer's are those of the lone sheet. A crystal's have r²SCAN's shift from spin–orbit coupling, which nothing else has, and a glass's lie in the tails of its bands. Against 10 measured activation energies of H₂'s reaction with dangling bonds and of the H's loss, with zero-point terms, HSE06 was 0.35 eV off on average (16% of their size). That missed our marks, but beat predicting no change between like cases. The others' mean misses were: HISS 0.36 eV (17%), r²SCAN 0.39 eV (18%). At the Si and Ge of a channel, its barriers counted from H₂ in the gas were on average 0.33 eV too low (21%), and its energies to free an H atom 0.48 eV too high (18%). Some of the measured barriers count from H₂ dissolved in the oxide, which could move that first error by 0.1 eV (6%) either way. Those are all in Si, SiGe, SiC or SiO₂, and no other material's, passivant's or step's energy was checked. r²SCAN's anharmonic X–H stretches were on average 2.6% from 12 measured ones, some of them on free surfaces. That failed our check, as it did no better between like cases than predicting no change. Against 10 measured levels of dangling bonds at Si and SiC under SiO₂, HSE06 was 0.58 eV off on average (28% of the gap). That failed our check, as it did no better between like cases than predicting no change. On Si its +1/0 levels were on average 0.31 eV too low (28%), and its 0/−1 levels 0.13 eV too high (12%). On SiC those of a C adatom over a second-layer C, which may not be the measured centre, were 2.01 eV too high (62%). Against 46 measured levels of main-group defects in bulk crystals, placed in the middle of such stacks' channels, HSE06 gave a value for 43, and was 0.13 eV off on average (7% of the gap). That missed our marks, but beat predicting no change between like cases. Against 24 measured levels of transition metals placed likewise, HSE06 was 0.18 eV off on average (13% of the gap). That passed our check. Against 9 measured levels in insulators, which are less surely assigned, HSE06 gave a value for 7, and was 0.54 eV off on average (8% of the insulator's calculated gap), mostly too low. That missed our marks, but beat predicting no change between like cases. Against 36 measured valence offsets at insulators, HSE06 was 0.73 eV off on average (36% of their size), mostly too low. That missed our marks, but beat predicting no change between like cases. HSE06's isotropic hyperfine couplings were a median of 22% from 9 measured ones. That missed our marks, but beat predicting no change between like cases."], "members": [{"member": "at a depth of 2.5 Å (O227, which was bonded to two Ga and one In)", "note": "Bare: In HSE06's charge +2 the stack has rebonded well beyond the defect, and an atom over 5 Å away has moved by over 1 Å. Its energy and levels include that rearrangement. With the passivant: In HSE06 these atoms have left their sites in the clean stack, by up to 2.4 Å: in charge +5, +4 and +3, N261 and Zn42; in charge +2, Zn42; in charge +1, 0 and −1, Zn51. The energies and levels of such a charge include that rearrangement. With the passivant: In HSE06's charge +5, +4, +3 and +2 the stack has rebonded well beyond the defect, and an atom over 5 Å away has moved by over 1 Å. Its energy and levels include that rearrangement. ", "HSE06": 2.3, "HISS": 2.8, "TASK": 1.34}, {"member": "at a depth of 6.3 Å (O65, which was bonded to two Ga and one In)", "note": "Bare: In r²SCAN charge +2 lies 2.40 eV lower, by its relaxation alone, once the defect has moved to a site nearby, which isn't counted here. Bare: In charge +1 the atoms ended in different forms in HSE06 and r²SCAN, so part of their difference is one of structure. With the passivant: In HSE06 these atoms have left their sites in the clean stack, by up to 2.4 Å: in charge +5, O218 and O250; in charge +4, Zn42, O218 and O250; in charge +3, Zn42 and O250. The energies and levels of such a charge include that rearrangement. With the passivant: In HSE06's charge +5, +4 and +3 the stack has rebonded well beyond the defect, and an atom over 5 Å away has moved by over 1 Å. Its energy and levels include that rearrangement. ", "HSE06": 1.64, "TASK": 0.65, "r²SCAN": 0.65}]}]}